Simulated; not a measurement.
{"formula": "CdSiSb2", "space_group": "I-42d", "property": "point defect", "of": {"defect": "Sb on Cd's site"}, "method": {"name": "r²SCAN+rVV10 supercell at one k-point, searched from several starting structures in PBEsol, corrected for its size, and set against HSE06's band edges", "program": "VASP 6.6.1, with our DFT code for the band edges and the permittivity, and pydefect 0.10.1 for the correction"}, "notes": ["Charges from +3 to −3 were calculated, in a supercell of 48 atoms whose images lie 11.6 Å apart. There, at one mean-value k-point, away from Γ, VASP relaxed 25 defect structures with PBEsol, and then, with r²SCAN+rVV10, the best at each charge that the defect held. A relaxation stops, often at its first step in the second functional, once it is predicted to gain under 4 meV more in the first or 8 meV in the second, and that gain is counted. One that runs out of steps may have up to 50 meV left. The size correction (after Kumagai and Oba) uses a static permittivity of 16.0.", "The remaining notes are on the crystal's structure and ground state.", "Without spin–orbit coupling, a narrow gap in r²SCAN+rVV10 of a compound of Sb, Te, Hg or Tl can be too wide as well as too narrow.", "With spin–orbit coupling a gap in r²SCAN+rVV10 is usually too narrow, so it needn't be nearer the real one than the gap without."], "caution": "Some of these results are doubtful; see the notes after them.", "values": {"host_band_gap_eV": 0.94, "stable_charges": [2, 1, -1], "further_charges_may_be_stable": true, "transition_levels": [{"charges": "+2/+1", "above_valence_band_eV": 0.04, "below_conduction_band_eV": 0.9}, {"charges": "+1/-1", "above_valence_band_eV": 0.6, "below_conduction_band_eV": 0.34}], "formation_energy_with_fermi_level_at_valence_band_top_eV": {"+2": 1.2, "+1": 1.24, "0": 1.93, "-1": 2.43, "-2": 3.62, "-3": 4.7}, "formation_energy_with_fermi_level_in_mid_gap_eV": 1.71, "growth_for_these_energies": {"favours_the_defect": "most", "chemical_potentials_from_elements_at_0_K_eV": {"Sb": 0.0, "Cd": -0.16}, "in_equilibrium_with": ["the phases into which the crystal would decompose, in its place", "elemental Sb", "solid CdSb from the Materials Project"]}, "unpaired_electrons": {"+2": 1, "+1": 0, "-1": 0}, "capture_of_a_carrier": {"charge_before": -1, "captures": "hole", "zero_phonon_line_eV": 0.51, "relaxation_energy_eV": 0.17, "mean_phonon_energy_meV": 13, "huang_rhys_factor": 13.1, "classical_barrier_to_nonradiative_capture_eV": 0.16, "emission_peak_if_radiative_eV": 0.34, "emission_width_at_300_K_eV": 0.22}}, "structure": {"cell": {"a": 6.318, "c": 11.984}, "sites": [["Cd", "4a", 0, 0, 0], ["Si", "4b", 0, 0, 0.5], ["Sb", "8d", 0.2788, 0.25, 0.125]], "relaxed_in": "r²SCAN+rVV10", "starting_structure": "a calculated one from the Alexandria database"}, "ground_state": {"method": "r²SCAN+rVV10", "program": "our DFT code", "energy_above_hull_meV_per_atom": 79, "magnetic_order": "none"}, "notes_on_the_results": {"notes": ["Aligned by the mean electrostatic potential, HSE06's valence-band top lies 0.16 eV below r²SCAN+rVV10's, and its conduction-band bottom 0.14 eV above r²SCAN+rVV10's, whose gap is 0.64 eV with the supercell's settings. These values leave out spin–orbit coupling, which narrows the ground state's gap by 0.14 eV. Unless it is said below, a deep level stays put while those edges move, so its depth changes by that edge's shift.", "The level (+1/−1) takes more than one electron at once, but there the charge 0 lies 0.09 eV higher, so near that a negative U isn't shown.", "At a charge of +2, with one unpaired electron and 56% of the atoms' spin on three Sb, it has 4 Sb at 2.95 Å, where Cd had 4 Sb at 2.80 Å. At a charge of +1, it has 4 Sb at 2.94 to 2.98 Å, where Cd had 4 Sb at 2.80 Å. At a charge of −1, it has 4 Sb at 2.86 to 3.48 Å and 1 Cd at 2.91 Å, where Cd had 4 Sb at 2.80 Å, and lies 1.2 Å off the site, and one Sb atom has moved 1.0 Å away from the defect's site.", "At a charge of −3 it or the atoms near it can rearrange, but the best such structure that was found misses being stable by 0.39 eV where it comes nearest: it has 1 Si at 2.72 Å, 1 Cd at 2.88 Å and 2 Sb at 2.94 to 3.16 Å, where Cd had 4 Sb at 2.80 Å (of which 2 Sb are now 3.42 to 3.58 Å away), and lies 1.6 Å off the site, and one Sb atom has moved 1.6 Å away from the defect's site, and two Sb have formed a bond of 3.24 Å.", "These energies put the crystal 79 meV per atom above its competing phases of other formulas, so it is taken as level with them, which narrows the chemical potentials' range or fixes them.", "At a charge of −1 the defect can capture a hole from the valence-band top, which frees 0.51 eV. The atoms then move, by 4.9 amu^½ Å in mass-weighted distance, and give 0.17 eV to phonons, so the emission peaks at 0.34 eV. By the forces that set off that motion, the phonons' mean energy is 13 meV, and so the Huang–Rhys factor is 13. That makes the band 0.11 eV wide at half its height in the cold, and 0.22 eV at 300 K. The two states' parabolas cross 0.16 eV up, which is the classical barrier to capture without light. Any error in HSE06's gap passes into these energies. This capture is at the level (0/−1), 0.51 eV above the valence-band top and 0.43 eV below the conduction-band bottom. That isn't among the levels above, since the state at a charge of 0 misses being stable by 0.09 eV where it comes nearest. In that state, with one unpaired electron and 34% of the atoms' spin on one Sb, it has 4 Sb at 2.89 to 3.27 Å and 1 Cd at 3.14 Å, where Cd had 4 Sb at 2.80 Å, and lies 0.9 Å off the site, and one Sb atom has moved 1.1 Å away from the defect's site. Stiff modes rule the phonons' mean energy, so the Huang–Rhys factor is a lower bound. In our tests in GaN, this method's emission peaks were 0.15 to 0.9 eV too low.", "That near the valence-band top, and at so high a charge, (+2/+1) may not lie in the gap at all, given the error of the correction for the cell's size.", "These numbers aren't settled, and are only for information. With the Fermi level at the valence-band top, the formation energy came out at 1.49 eV at a charge of +3.", "No growth is in equilibrium with so unstable a crystal. Its own atoms' chemical potentials are on average 0.08 eV higher than those that are used, and one element's may be many times that, which would shift the formation energies, but not the levels.", "The level (+2/+1) lies inside r²SCAN's own valence band, and would leave the gap if it moved with that edge to HSE06's. Only the nearest neighbours are listed, so longer bonds may be left out."], "on_the_method": {"known_error": "This sort of defect wasn't checked systematically, but donors' levels deeper than 0.1 eV were 0.4 eV from measured ones on average, and anion vacancies' 0.6 eV; formation energies were 0.5 eV off for Schottky and Frenkel pairs, nearly all in halides, and a like calculation of neutral oxygen vacancies was 0.8 eV off."}}, "run_times": {"this_property": ["Our DFT code, r²SCAN single point, 2 runs (8 atoms): 6 s (36 k-points) and 9 s (200 k-points) on 4 vCPUs (AMD EPYC).", "Our DFT code, r²SCAN single point with band energies, 2 runs (8 atoms, 5×5×5 k-mesh): 9 s (bands at 3 k-points) and 19 s (bands at 61 k-points) on 4 vCPUs (AMD EPYC).", "Our DFT code, HSE06 single point with band energies (8 atoms, 75 k-points, bands at 2 k-points): 62 s on 16 vCPUs (AMD EPYC).", "Our DFT code, r²SCAN single point with band energies (8 atoms, 75 k-points, bands at 4 k-points): 15 s on 4 vCPUs (Intel Xeon).", "Our DFT code, r²SCAN DFPT Γ-point phonons, permittivity and Born charges with their ground state (8 atoms, 200 k-points, further k-points of its own for the field's response): 1.9 min on 16 vCPUs (Intel Xeon).", "pydefect, finite-size charge corrections, 29 runs: 2 to 4 s each on 4 vCPUs (AMD EPYC), summing to 80 s.", "Its runs, timed or not, include those on the perfect crystal, and any on an element, but not those behind its hull of competing phases."]}}